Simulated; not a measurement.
{"film": "amorphous Ga–Zn oxide (Ga:Zn = 1:2)", "defect": "an oxygen vacancy", "method": "Plane-wave PAW DFT in VASP 6.6.1, with the potentials In_d, Ga_d_GW, Zn, O and H, at 450 eV, in a periodic amorphous cell of about 72 metal atoms, made self-consistent at the one k-point (¼, ¼, ¼). Each run begins with a rough one in PBEsol, which in a charged cell gives a BRMIX warning, as it starts from neutral atoms. Every run is a single point at a structure that r²SCAN relaxed in our DFT code, in a cell that a learned potential had quenched. A defect's structure is a minimum from a search about one site. It needn't be the lowest there, nor its charge the stable one. The cell has one defect for about 100 O, and a uniform background cancels any charge. Its O are matched to the perfect film's by the least movement, which also names any vacant site, and a distance from the defect is from the nearest of that site and its H. r²SCAN and LAK are meta-GGAs, and HSE06 is a screened hybrid. A quadrupole coupling, as NMR sees it, is C_Q = eQV_zz/h, where V_zz is the largest principal value in size of the electric field gradient at the nucleus, with the atoms at rest and no spin. η is that tensor's asymmetry, from 0 to 1, and near 1 the sign of C_Q means little. Q is 2.85783 for ²H, −25.58 for ¹⁷O, 772 for ¹¹⁵In, 107 for ⁷¹Ga and 122 for ⁶⁷Zn, in mb (Pyykkö, Mol. Phys. 116, 1328, 2018), the last good to 8%. The cores are frozen, so their polarisation is left out. The atoms described are any H, any hydroxyl's O, the nearest metal to any H on metal and, where electrons are trapped, the nearby metal or pair of metals whose spheres gain most s electrons in r²SCAN. Beside an H, those must also match the metals that hold the electrons in our DFT code. If that leaves no O or no metal, the most changed one is added, which is that within 4 Å whose 1s level the defect moves most, up or down. In, Ga and Zn count as bonded to O within 2.65, 2.35 and 2.5 Å, and to H within 2.45, 2.2 and 2.25, and H to O within 1.3.", "film's_making": "The film is modelled by 7 cubic, periodic and stoichiometric cells of 156 atoms, with no surface and no hydrogen of their own. A learned potential cooled each from a melt, at 30 K/ps from 1,900 to 700 K, at no pressure. Most compositions were cooled more slowly, but those like this one then tend to crystallise. 1 more of this film's cells was dropped for beginning to crystallise. r²SCAN relaxed the cells to zero pressure, though a cube keeps a shear stress of about 1 GPa, and aged them: it put a vacancy (neutral, and +2) or a proton at each O, or a hydride beside each metal atom, relaxed, undid that and relaxed again, and kept any form that was over 0.04 eV lower with no O–O or metal–metal bond. A wider search can still find lower ones. A sputtered or ALD film isn't made so, and its structure may differ.", "known_errors": "Against PySCF's r²SCAN with all electrons in 11 small molecules, the gradients at In, Ga and Zn were on average 10 to 12% too small with the usual potentials, and 2 to 4% with semicore ones, which free the next s and p shells. With either they were about 4% too small at O, and 3% too large at H. In four cells of amorphous InGaZnO₄, semicore potentials raised In's by 10%, Ga's by 9% and Zn's by 4%. No value here is corrected for that. In five defects' cells with the usual potentials, a cutoff of 600 eV or four k-points moved an element's in r²SCAN by under 1% on average. No larger cell was tried, and no second code has repeated a film.", "lab_check": "Against seven measured couplings of Zn, Ga and O in crystalline oxides and hydroxides, r²SCAN's median miss was 20%, which misses our bar of 15%, LAK's 20% and HSE06's 18%. r²SCAN's were 20 to 26% too small at three Ga, 43% at the one Zn, and up to 17% too large at three O. With semicore potentials, which we tried afterwards, its median miss was 18%. We found none at In or H, or in a film.", "series": "Quadrupole couplings: oxygen vacancies in amorphous Ga–Zn oxide (Ga:Zn = 1:2)", "cell": {"name": "cell 3, site 128", "atoms_with_no_defect": "Ga24 Zn48 O84", "side_Å": 12.61, "film's_density_g/cm³": 5.14}, "charge": "0", "metals_about_the_vacant_site_in_the_perfect_film": "GaZn3", "atoms_within_4_Å_of_the_defect_or_described_below,_by_their_numbers_in_this_cell,_xyz_in_Å": "the vacant site: 0.00 0.00 0.00; Ga 3: 0.51 0.73 1.08; Zn 53: 1.03 -1.15 -0.57; Zn 61: -2.14 -0.47 -0.29; Zn 32: -0.12 1.04 -2.01; O 115: 0.04 -0.93 -2.37; O 92: -1.90 1.23 -1.20; O 77: -1.44 -2.22 -0.13; O 104: -0.22 2.55 0.98; O 94: -0.24 0.40 2.78; O 117: 2.27 1.19 1.27; O 80: 2.84 -0.58 -1.08; O 86: 1.40 2.38 -1.61; Zn 67: 2.90 1.30 -0.58; Zn 45: -0.27 -3.11 1.09; O 123: 1.39 -3.03 -0.03; Zn 50: -1.86 2.81 -0.09; Zn 57: -1.88 -0.59 2.81; O 120: -3.33 -0.16 1.48; O 109: -3.22 -0.94 -1.93; Zn 55: 0.93 3.81 -0.32; Zn 39: -1.80 -1.48 -3.22", "about_this_form": ["In r²SCAN this form's highest filled level lies 0.3 to 0.7 eV under the conduction edge. "], "nuclei": [{"nucleus": "¹⁷O of atom 92", "is": "the most changed O within 4 Å", "neighbours_(and_how_many_O_each_metal_has)": "Zn at 1.93 Å (4 O), Zn at 1.94 Å (4 O), Zn at 1.96 Å (4 O), Zn at 2.05 Å (5 O)", "from_the_defect_Å": 2.56, "in_the_perfect_film": "Zn at 1.91 Å (4 O), Zn at 1.96 Å (5 O), Zn at 1.99 Å (5 O), Zn at 2.00 Å (5 O)", "moved_from_there_Å": 0.14, "in_the_perfect_film_in_r²SCAN": {"C_Q_MHz": 1.53, "η": 0.36}, "C_Q_MHz": {"r²SCAN": -1.49, "LAK": -1.43, "HSE06": -1.52}, "η": {"r²SCAN": 0.64, "LAK": 0.61, "HSE06": 0.61}}, {"nucleus": "⁷¹Ga of atom 3", "is": "a metal with a share of the trapped electrons", "neighbours": "O at 1.83, 1.89 and 1.96 Å; nearest metal Zn at 2.55 Å", "from_the_defect_Å": 1.4, "in_the_perfect_film": "O at 1.79, 1.82, 1.83 and 1.88 Å; nearest metal Zn at 3.01 Å", "moved_from_there_Å": 0.44, "s_electrons_gained_in_r²SCAN": 0.1, "in_the_perfect_film_in_r²SCAN": {"C_Q_MHz": -14.3, "η": 0.96}, "C_Q_MHz": {"r²SCAN": 22.6, "LAK": 23.4, "HSE06": 23.9}, "η": {"r²SCAN": 0.75, "LAK": 0.8, "HSE06": 0.8}}, {"nucleus": "⁶⁷Zn of atom 53", "is": "a metal with a share of the trapped electrons", "neighbours": "O at 1.96, 1.99 and 2.07 Å; nearest metal Ga at 2.55 Å", "from_the_defect_Å": 1.65, "in_the_perfect_film": "O at 1.94, 1.95, 1.99 and 2.06 Å; nearest metal Zn at 2.89 Å", "moved_from_there_Å": 0.39, "s_electrons_gained_in_r²SCAN": 0.05, "in_the_perfect_film_in_r²SCAN": {"C_Q_MHz": 18.0, "η": 0.41}, "C_Q_MHz": {"r²SCAN": 9.5, "LAK": 9.7, "HSE06": 10.1}, "η": {"r²SCAN": 0.45, "LAK": 0.53, "HSE06": 0.54}}], "other_atoms_within_4_Å": {"columns": "the atom (and its neighbours), its distance from the defect in Å, C_Q in MHz in the perfect film in r²SCAN, the same here in r²SCAN, LAK and HSE06, and η here in r²SCAN", "rows": ["Zn 61 (4 O, was 5 O) 2.21 25.1 -28.6 -29.0 -29.8 0.49", "Zn 32 (4 O, was 5 O) 2.26 -10.4 15.4 15.7 15.4 0.59", "O 115 (GaZn3) 2.55 3.08 3.05 2.89 3.11 0.73", "O 77 (GaZn2) 2.64 4.66 4.90 4.62 5.05 0.51", "O 104 (Ga2Zn2) 2.74 -3.00 -3.44 -3.28 -3.51 0.46", "O 94 (Ga2Zn) 2.82 4.69 4.60 4.22 4.79 0.55", "O 117 (GaZn2) 2.86 3.32 3.23 2.99 3.33 0.41", "O 80 (GaZn2) 3.09 5.43 4.92 4.54 5.11 0.79", "O 86 (GaZn3) 3.20 2.71 -2.29 -2.18 -2.41 0.99", "Zn 67 (4 O) 3.23 13.3 14.2 14.3 14.7 0.51", "Zn 45 (4 O) 3.31 36.7 -31.6 -31.8 -33.0 0.98", "O 123 (Zn4) 3.33 2.48 -1.94 -1.77 -2.01 0.92", "Zn 50 (4 O) 3.38 14.9 8.7 9.0 9.0 0.48", "Zn 57 (4 O) 3.43 39.9 39.0 39.7 39.5 0.56", "O 120 (Ga2Zn2) 3.64 1.97 1.80 1.63 1.92 0.34", "O 109 (GaZn3) 3.87 3.26 3.07 3.00 3.14 0.73", "Zn 55 (5 O) 3.94 28.0 26.0 26.6 26.1 0.38", "Zn 39 (5 O, was 4 O) 3.97 17.1 14.0 14.5 14.2 0.60"]}, "run_times": ["r²SCAN ground state, with core levels and field gradients, in VASP, 2 runs (155 to 156 atoms): 485 to 619 s each on 16 vCPUs (AMD EPYC).", "LAK ground state, with core levels and field gradients, in VASP (155 atoms): 819 s on 16 vCPUs (AMD EPYC).", "HSE06 ground state, with core levels and field gradients, in VASP (155 atoms): 2,916 s on 16 vCPUs (AMD EPYC)."]}